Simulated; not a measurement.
{"material": "amorphous Hf₀.₆In₀.₄O₁.₈ on GaN", "family": "amorphous insulators on GaN and silicon carbide", "design": {"channel": "GaN", "host": "Hf", "guest": "In", "share": 0.4, "nitrogen": 0}, "what": "one periodic stack of amorphous Hf₀.₆In₀.₄O₁.₈ and GaN(0001), with two interfaces", "formula": "Ga120Hf24In16H18N120O81", "method": "Quenched from the melt with the learned potential PET-MAD, and partly relaxed in r²SCAN with the channel's inner planes held. The barriers use this stack's line-up, HSE06 edges for the channel, and dielectric-dependent PBE0 edges for the vibrating glass. The channel is two mirrored halves, whose backs are capped with hydrogen and face each other across a gap.", "check_against_measurements": {"summary": "Barriers for holes were compared with 18 photoemission values from three groups, mostly of simple oxides on GaN. A change of insulator within one group's values was 0.63 eV off, against 1.03 eV for predicting no change, but among the metal oxides alone it was hardly better than predicting no change. Barriers for electrons failed the same check (1.6 eV off, no better than no change), and oxynitrides, the interface's own dipole and the other properties are unchecked.", "properties": {"barrier for holes": {"bar": "missed, with an error in a change of 0.63 eV, where 0.5 was allowed and predicting no change gives 1.03", "least_change_taken_as_resolved": "0.65 eV"}}, "failed": {"barrier for electrons": "an error in a change of 1.63 eV, against a bar of 0.50 and 1.60 for predicting no change"}}, "known_limit": "Against 12 measured cases on GaN and SiC, ten of this method's conduction edges were within about 0.8 eV, as often high as low. MgO's was about 3 eV too low, and that of an oxide of Al and Ti 1.5 eV too high. So a change in the barrier for electrons between insulators was no better than predicting none.", "caveats": ["By our own rule, a cell is partly crystallised if its cations' strongest Bragg peak is over half a perfect crystal's. Glassy ones have 0.15 to 0.4 of it, and some lie between.", "The hybrid's gaps of these glasses can miss those of real films by about 2 eV either way. Silica's is 9.9 eV against a measured 8.9 (Afanas'ev and Stesmans, 2000), and MgO's barriers on GaN are 2.3 eV for holes and 0.1 for electrons, against a measured 1.2 and 2.8 (Supardan and colleagues, 2019)."], "against_photoemission": "This very pair wasn't compared. In the check's HfO₂ on GaN, the barrier for holes is 0.31 eV above the median of 2 series of measurements (whose values span 1.3 eV). This design may miss by another amount.", "quench_ps": 13.8, "partly_crystallised": false, "strongest_bragg_peak_of_the_cations": 0.255, "barriers_ev": {"electrons": 0.123, "holes": 1.251}, "r2scan_gap_at_one_k_point_ev": 2.193, "largest_force_left_ev_angstrom": 0.072, "structure_from_learned_potential": {"lattice_angstrom": [[9.567, 5.524, 0.0], [-9.567, 5.524, 0.0], [0.0, 0.0, 47.023]], "sites_fractional": [["Ga", 0.9938, 0.4986, 0.5984], ["Ga", 0.1581, 0.8299, 0.5968], ["Ga", 0.9955, 0.9999, 0.596], ["Ga", 0.164, 0.336, 0.5963], ["Ga", 0.3272, 0.6691, 0.5962], ["Ga", 0.3299, 0.1684, 0.5961], ["Ga", 0.4934, 0.5019, 0.5969], ["Ga", 0.6575, 0.8281, 0.597], ["Ga", 0.4982, 0.0013, 0.5955], ["Ga", 0.6636, 0.3366, 0.5968], ["Ga", 0.8299, 0.6677, 0.5961], ["Ga", 0.8314, 0.171, 0.5972], ["N", 0.1587, 0.6649, 0.5832], ["N", 0.3275, 0.9987, 0.5837], ["N", 0.1627, 0.1664, 0.5826], ["N", 0.3295, 0.5027, 0.5827], ["N", 0.4955, 0.8335, 0.5823], ["N", 0.4959, 0.3352, 0.5835], ["N", 0.6626, 0.6662, 0.5828], ["N", 0.8267, 0.9992, 0.5844], ["N", 0.6645, 0.1705, 0.5828], ["N", 0.8308, 0.5019, 0.5829], ["N", 0.9954, 0.834, 0.5827], ["N", 0.9971, 0.3349, 0.5832], ["Ga", 0.1653, 0.666, 0.5418], ["Ga", 0.3324, 0.9995, 0.5418], ["Ga", 0.1663, 0.1667, 0.5414], ["Ga", 0.3331, 0.5004, 0.5415], ["Ga", 0.4995, 0.8331, 0.5412], ["Ga", 0.4999, 0.3338, 0.5417], ["Ga", 0.6662, 0.6667, 0.5415], ["Ga", 0.8322, 0.9999, 0.5421], ["Ga", 0.6668, 0.1675, 0.5416], ["Ga", 0.8336, 0.5003, 0.5417], ["Ga", 0.9996, 0.8333, 0.5414], ["Ga", 0.9997, 0.3339, 0.5418], ["N", 0.0, 0.5, 0.5278], ["N", 0.1667, 0.8333, 0.5278], ["N", 0.0, 0.0, 0.5278], ["N", 0.1667, 0.3333, 0.5278], ["N", 0.3333, 0.6667, 0.5278], ["N", 0.3333, 0.1667, 0.5278], ["N", 0.5, 0.5, 0.5278], ["N", 0.6667, 0.8333, 0.5278], ["N", 0.5, 0.0, 0.5278], ["N", 0.6667, 0.3333, 0.5278], ["N", 0.8333, 0.6667, 0.5278], ["N", 0.8333, 0.1667, 0.5278], ["Ga", 0.0, 0.5, 0.4862], ["Ga", 0.1667, 0.8333, 0.4862], ["Ga", 0.0, 0.0, 0.4862], ["Ga", 0.1667, 0.3333, 0.4862], ["Ga", 0.3333, 0.6667, 0.4862], ["Ga", 0.3333, 0.1667, 0.4862], ["Ga", 0.5, 0.5, 0.4862], ["Ga", 0.6667, 0.8333, 0.4862], ["Ga", 0.5, 0.0, 0.4862], ["Ga", 0.6667, 0.3333, 0.4862], ["Ga", 0.8333, 0.6667, 0.4862], ["Ga", 0.8333, 0.1667, 0.4862], ["N", 0.1667, 0.6667, 0.4726], ["N", 0.3333, 1.0, 0.4726], ["N", 0.1667, 0.1667, 0.4726], ["N", 0.3333, 0.5, 0.4726], ["N", 0.5, 0.8333, 0.4726], ["N", 0.5, 0.3333, 0.4726], ["N", 0.6667, 0.6667, 0.4726], ["N", 0.8333, 1.0, 0.4726], ["N", 0.6667, 0.1667, 0.4726], ["N", 0.8333, 0.5, 0.4726], ["N", 0.0, 0.8333, 0.4726], ["N", 1.0, 0.3333, 0.4726], ["Ga", 0.1667, 0.6667, 0.431], ["Ga", 0.3333, 1.0, 0.431], ["Ga", 0.1667, 0.1667, 0.431], ["Ga", 0.3333, 0.5, 0.431], ["Ga", 0.5, 0.8333, 0.431], ["Ga", 0.5, 0.3333, 0.431], ["Ga", 0.6667, 0.6667, 0.431], ["Ga", 0.8333, 1.0, 0.431], ["Ga", 0.6667, 0.1667, 0.431], ["Ga", 0.8333, 0.5, 0.431], ["Ga", 0.0, 0.8333, 0.431], ["Ga", 1.0, 0.3333, 0.431], ["N", 0.0, 0.5, 0.4174], ["N", 0.1667, 0.8333, 0.4174], ["N", 0.0, 0.0, 0.4174], ["N", 0.1667, 0.3333, 0.4174], ["N", 0.3333, 0.6667, 0.4174], ["N", 0.3333, 0.1667, 0.4174], ["N", 0.5, 0.5, 0.4174], ["N", 0.6667, 0.8333, 0.4174], ["N", 0.5, 0.0, 0.4174], ["N", 0.6667, 0.3333, 0.4174], ["N", 0.8333, 0.6667, 0.4174], ["N", 0.8333, 0.1667, 0.4174], ["Ga", 0.0, 0.5, 0.3757], ["Ga", 0.1667, 0.8333, 0.3757], ["Ga", 0.0, 0.0, 0.3757], ["Ga", 0.1667, 0.3333, 0.3757], ["Ga", 0.3333, 0.6667, 0.3757], ["Ga", 0.3333, 0.1667, 0.3757], ["Ga", 0.5, 0.5, 0.3757], ["Ga", 0.6667, 0.8333, 0.3757], ["Ga", 0.5, 0.0, 0.3757], ["Ga", 0.6667, 0.3333, 0.3757], ["Ga", 0.8333, 0.6667, 0.3757], ["Ga", 0.8333, 0.1667, 0.3757], ["N", 0.1667, 0.6667, 0.3621], ["N", 0.3333, 1.0, 0.3621], ["N", 0.1667, 0.1667, 0.3621], ["N", 0.3333, 0.5, 0.3621], ["N", 0.5, 0.8333, 0.3621], ["N", 0.5, 0.3333, 0.3621], ["N", 0.6667, 0.6667, 0.3621], ["N", 0.8333, 1.0, 0.3621], ["N", 0.6667, 0.1667, 0.3621], ["N", 0.8333, 0.5, 0.3621], ["N", 0.0, 0.8333, 0.3621], ["N", 1.0, 0.3333, 0.3621], ["H", 0.3333, 1.0, 0.3404], ["H", 0.1667, 0.1667, 0.3404], ["H", 0.3333, 0.5, 0.3404], ["H", 0.5, 0.8333, 0.3404], ["H", 0.6667, 0.6667, 0.3404], ["H", 0.6667, 0.1667, 0.3404], ["H", 0.8333, 0.5, 0.3404], ["H", 0.0, 0.8333, 0.3404], ["H", 1.0, 0.3333, 0.3404], ["Ga", 0.0047, 0.499, 0.9989], ["Ga", 0.168, 0.83, 0.0008], ["Ga", 0.003, 0.9998, 0.0002], ["Ga", 0.1689, 0.3343, 0.9998], ["Ga", 0.3379, 0.668, 0.9982], ["Ga", 0.3329, 0.1643, 0.0005], ["Ga", 0.5003, 0.4989, 0.9994], ["Ga", 0.6667, 0.8337, 0.001], ["Ga", 0.498, 0.9998, 0.0012], ["Ga", 0.6698, 0.333, 0.9991], ["Ga", 0.8333, 0.6655, 0.0007], ["Ga", 0.832, 0.1644, 1.0], ["N", 0.1686, 0.6637, 0.0133], ["N", 0.3322, 0.9996, 0.0144], ["N", 0.167, 0.1668, 0.0136], ["N", 0.3359, 0.4997, 0.0135], ["N", 0.5013, 0.8338, 0.0141], ["N", 0.502, 0.3319, 0.0128], ["N", 0.6653, 0.6652, 0.0135], ["N", 0.8364, 0.0003, 0.0136], ["N", 0.6672, 0.1679, 0.0139], ["N", 0.8374, 0.5003, 0.0129], ["N", 0.9996, 0.8313, 0.0138], ["N", 0.0006, 0.3309, 0.0131], ["Ga", 0.1671, 0.6659, 0.0548], ["Ga", 0.3333, 0.0001, 0.0555], ["Ga", 0.1667, 0.1669, 0.0551], ["Ga", 0.3339, 0.5004, 0.0548], ["Ga", 0.4997, 0.8328, 0.0552], ["Ga", 0.5006, 0.3332, 0.0547], ["Ga", 0.6661, 0.6663, 0.0552], ["Ga", 0.8341, 0.0004, 0.0551], ["Ga", 0.6669, 0.1672, 0.0552], ["Ga", 0.8343, 0.4999, 0.0548], ["Ga", 0.0, 0.8331, 0.0552], ["Ga", 0.0002, 0.3331, 0.0548], ["N", 0.0, 0.5, 0.0688], ["N", 0.1667, 0.8333, 0.0688], ["N", 0.0, 0.0, 0.0688], ["N", 0.1667, 0.3333, 0.0688], ["N", 0.3333, 0.6667, 0.0688], ["N", 0.3333, 0.1667, 0.0688], ["N", 0.5, 0.5, 0.0688], ["N", 0.6667, 0.8333, 0.0688], ["N", 0.5, 0.0, 0.0688], ["N", 0.6667, 0.3333, 0.0688], ["N", 0.8333, 0.6667, 0.0688], ["N", 0.8333, 0.1667, 0.0688], ["Ga", 0.0, 0.5, 0.1105], ["Ga", 0.1667, 0.8333, 0.1105], ["Ga", 0.0, 0.0, 0.1105], ["Ga", 0.1667, 0.3333, 0.1105], ["Ga", 0.3333, 0.6667, 0.1105], ["Ga", 0.3333, 0.1667, 0.1105], ["Ga", 0.5, 0.5, 0.1105], ["Ga", 0.6667, 0.8333, 0.1105], ["Ga", 0.5, 0.0, 0.1105], ["Ga", 0.6667, 0.3333, 0.1105], ["Ga", 0.8333, 0.6667, 0.1105], ["Ga", 0.8333, 0.1667, 0.1105], ["N", 0.1667, 0.6667, 0.1241], ["N", 0.3333, 1.0, 0.1241], ["N", 0.1667, 0.1667, 0.1241], ["N", 0.3333, 0.5, 0.1241], ["N", 0.5, 0.8333, 0.1241], ["N", 0.5, 0.3333, 0.1241], ["N", 0.6667, 0.6667, 0.1241], ["N", 0.8333, 1.0, 0.1241], ["N", 0.6667, 0.1667, 0.1241], ["N", 0.8333, 0.5, 0.1241], ["N", 0.0, 0.8333, 0.1241], ["N", 1.0, 0.3333, 0.1241], ["Ga", 0.1667, 0.6667, 0.1657], ["Ga", 0.3333, 1.0, 0.1657], ["Ga", 0.1667, 0.1667, 0.1657], ["Ga", 0.3333, 0.5, 0.1657], ["Ga", 0.5, 0.8333, 0.1657], ["Ga", 0.5, 0.3333, 0.1657], ["Ga", 0.6667, 0.6667, 0.1657], ["Ga", 0.8333, 1.0, 0.1657], ["Ga", 0.6667, 0.1667, 0.1657], ["Ga", 0.8333, 0.5, 0.1657], ["Ga", 0.0, 0.8333, 0.1657], ["Ga", 1.0, 0.3333, 0.1657], ["N", 0.0, 0.5, 0.1793], ["N", 0.1667, 0.8333, 0.1793], ["N", 0.0, 0.0, 0.1793], ["N", 0.1667, 0.3333, 0.1793], ["N", 0.3333, 0.6667, 0.1793], ["N", 0.3333, 0.1667, 0.1793], ["N", 0.5, 0.5, 0.1793], ["N", 0.6667, 0.8333, 0.1793], ["N", 0.5, 0.0, 0.1793], ["N", 0.6667, 0.3333, 0.1793], ["N", 0.8333, 0.6667, 0.1793], ["N", 0.8333, 0.1667, 0.1793], ["Ga", 0.0, 0.5, 0.2209], ["Ga", 0.1667, 0.8333, 0.2209], ["Ga", 0.0, 0.0, 0.2209], ["Ga", 0.1667, 0.3333, 0.2209], ["Ga", 0.3333, 0.6667, 0.2209], ["Ga", 0.3333, 0.1667, 0.2209], ["Ga", 0.5, 0.5, 0.2209], ["Ga", 0.6667, 0.8333, 0.2209], ["Ga", 0.5, 0.0, 0.2209], ["Ga", 0.6667, 0.3333, 0.2209], ["Ga", 0.8333, 0.6667, 0.2209], ["Ga", 0.8333, 0.1667, 0.2209], ["N", 0.1667, 0.6667, 0.2345], ["N", 0.3333, 1.0, 0.2345], ["N", 0.1667, 0.1667, 0.2345], ["N", 0.3333, 0.5, 0.2345], ["N", 0.5, 0.8333, 0.2345], ["N", 0.5, 0.3333, 0.2345], ["N", 0.6667, 0.6667, 0.2345], ["N", 0.8333, 1.0, 0.2345], ["N", 0.6667, 0.1667, 0.2345], ["N", 0.8333, 0.5, 0.2345], ["N", 0.0, 0.8333, 0.2345], ["N", 1.0, 0.3333, 0.2345], ["H", 0.3333, 1.0, 0.2562], ["H", 0.1667, 0.1667, 0.2562], ["H", 0.3333, 0.5, 0.2562], ["H", 0.5, 0.8333, 0.2562], ["H", 0.6667, 0.6667, 0.2562], ["H", 0.6667, 0.1667, 0.2562], ["H", 0.8333, 0.5, 0.2562], ["H", 0.0, 0.8333, 0.2562], ["H", 1.0, 0.3333, 0.2562], ["Hf", 0.4757, 0.3079, 0.8174], ["In", 0.3415, 0.846, 0.8831], ["O", 0.5171, 0.6576, 0.8545], ["O", 0.0537, 0.7298, 0.6913], ["O", 0.8091, 0.6818, 0.6881], ["O", 0.17, 0.4159, 0.8421], ["O", 0.471, 0.0571, 0.8607], ["O", 0.5083, 0.6659, 0.7408], ["O", 0.1914, 0.3478, 0.9604], ["O", 0.3438, 0.6465, 0.7907], ["O", 0.6984, 0.359, 0.9593], ["Hf", 0.3433, 0.589, 0.8291], ["O", 0.6437, 0.4385, 0.8375], ["In", 0.9619, 0.3881, 0.8336], ["O", 0.269, 0.5728, 0.6879], ["O", 0.6894, 0.8585, 0.9614], ["In", 0.5719, 0.555, 0.767], ["O", 0.8213, 0.1816, 0.6363], ["O", 0.1616, 0.0009, 0.6819], ["O", 0.0087, 0.4723, 0.9593], ["O", 0.2335, 0.1646, 0.9063], ["O", 0.0077, 0.9826, 0.9602], ["Hf", 0.6971, 0.7595, 0.7117], ["O", 0.4986, 0.5222, 0.6361], ["O", 0.9778, 0.3143, 0.9063], ["In", 0.9495, 0.3867, 0.7672], ["O", 0.496, 0.3448, 0.7736], ["Hf", 0.6731, 0.4992, 0.9338], ["In", 0.9591, 0.9562, 0.8346], ["O", 0.3071, 0.1582, 0.9607], ["In", 0.0979, 0.3893, 0.7085], ["In", 0.3297, 0.9944, 0.6546], ["Hf", 0.6275, 0.0869, 0.8316], ["O", 0.8463, 0.2408, 0.7996], ["O", 0.4054, 0.0909, 0.7284], ["In", 0.5748, 0.2199, 0.7572], ["O", 0.3181, 0.8288, 0.7424], ["O", 0.9982, 0.8295, 0.9151], ["Hf", 0.1055, 0.7173, 0.8293], ["In", 0.1996, 0.5306, 0.9355], ["O", 0.1417, 0.5069, 0.7452], ["O", 0.3565, 0.6697, 0.9602], ["O", 0.5511, 0.5821, 0.6871], ["O", 0.9581, 0.4472, 0.693], ["O", 0.7968, 0.9586, 0.9105], ["O", 0.7915, 0.4062, 0.7473], ["Hf", 0.6446, 0.8008, 0.884], ["O", 0.7401, 0.6888, 0.7944], ["O", 0.5413, 0.1771, 0.8054], ["O", 0.6152, 0.9519, 0.805], ["O", 0.1011, 0.992, 0.7421], ["In", 0.7762, 0.0407, 0.7754], ["O", 0.9598, 0.2283, 0.7403], ["Hf", 0.8691, 0.5706, 0.7189], ["O", 0.3236, 0.1644, 0.6363], ["In", 0.9868, 0.07, 0.723], ["In", 0.9389, 0.8374, 0.7709], ["O", 0.6762, 0.3691, 0.6358], ["O", 0.9773, 0.4877, 0.6377], ["O", 0.3142, 0.6705, 0.6352], ["In", 0.5195, 0.9915, 0.7138], ["O", 0.8279, 0.6813, 0.6357], ["O", 0.5112, 0.3389, 0.9104], ["O", 0.7953, 0.2388, 0.8553], ["Hf", 0.6237, 0.9794, 0.9393], ["O", 0.8044, 0.1572, 0.9608], ["O", 0.1419, 0.8214, 0.6367], ["O", 0.7986, 0.7853, 0.8565], ["O", 0.1725, 0.6606, 0.9056], ["O", 0.1717, 0.3219, 0.6345], ["O", 0.6809, 0.1427, 0.6847], ["O", 0.8039, 0.6632, 0.9611], ["O", 0.3392, 0.2369, 0.8516], ["O", 0.837, 0.4969, 0.9129], ["O", 0.0435, 0.5451, 0.8026], ["O", 0.7145, 0.4229, 0.6879], ["Hf", 0.1594, 0.1687, 0.6564], ["O", 0.6465, 0.0811, 0.7486], ["Hf", 0.8451, 0.3267, 0.9358], ["O", 0.1239, 0.2299, 0.6938], ["O", 0.3303, 0.9941, 0.9102], ["Hf", 0.0074, 0.6687, 0.8941], ["Hf", 0.8022, 0.33, 0.664], ["O", 0.2889, 0.4376, 0.9067], ["Hf", 0.8429, 0.1365, 0.8852], ["O", 0.5025, 0.0077, 0.6344], ["Hf", 0.1781, 0.9766, 0.9379], ["Hf", 0.4065, 0.1672, 0.8864], ["Hf", 0.839, 0.8366, 0.9384], ["Hf", 0.2023, 0.9042, 0.722], ["O", 0.7991, 0.9041, 0.7439], ["O", 0.6232, 0.8109, 0.6361], ["O", 0.728, 0.6204, 0.7366], ["In", 0.1905, 0.2906, 0.8747], ["O", 0.5692, 0.833, 0.6906], ["O", 0.3354, 0.8853, 0.6883], ["O", 0.0387, 0.8383, 0.8121], ["O", 0.928, 0.0005, 0.7943], ["O", 0.4644, 0.4983, 0.8114], ["O", 0.0003, 0.1198, 0.8626], ["In", 0.6696, 0.9949, 0.6562], ["Hf", 0.3306, 0.6658, 0.7507], ["Hf", 0.6635, 0.6236, 0.8322], ["O", 0.6895, 0.9723, 0.8609], ["O", 0.8737, 0.9268, 0.6885], ["Hf", 0.9736, 0.8346, 0.6657], ["O", 0.0073, 0.0001, 0.636], ["O", 0.4977, 0.0014, 0.9626], ["In", 0.1433, 0.6407, 0.6636], ["O", 0.0128, 0.7268, 0.7449], ["O", 0.9646, 0.5691, 0.8551], ["O", 0.2962, 0.7343, 0.8428], ["O", 0.14, 0.8263, 0.8663], ["O", 0.5067, 0.8387, 0.9054], ["Hf", 0.3313, 0.3288, 0.9372], ["O", 0.6983, 0.1477, 0.912], ["Hf", 0.665, 0.5297, 0.6599], ["O", 0.5039, 0.4701, 0.9593], ["O", 0.689, 0.6743, 0.9116], ["O", 0.1712, 0.8376, 0.9624], ["Hf", 0.4496, 0.6557, 0.6633]]}, "structure_after_r2scan": {"lattice_angstrom": [[9.567, 5.524, 0.0], [-9.567, 5.524, 0.0], [0.0, 0.0, 47.023]], "sites_fractional": [["Ga", 0.9964, 0.4996, 0.5984], ["Ga", 0.1609, 0.8308, 0.5968], ["Ga", 0.9985, 0.0007, 0.596], ["Ga", 0.1659, 0.3363, 0.5965], ["Ga", 0.3294, 0.6689, 0.5964], ["Ga", 0.3327, 0.1697, 0.5961], ["Ga", 0.4962, 0.5024, 0.5969], ["Ga", 0.6599, 0.8287, 0.5969], ["Ga", 0.5012, 0.0019, 0.5954], ["Ga", 0.6663, 0.3372, 0.5969], ["Ga", 0.8326, 0.6687, 0.5958], ["Ga", 0.8342, 0.1721, 0.5971], ["N", 0.1616, 0.6658, 0.5833], ["N", 0.3303, 0.9999, 0.5837], ["N", 0.1652, 0.1675, 0.5827], ["N", 0.3318, 0.5028, 0.583], ["N", 0.4973, 0.8334, 0.5824], ["N", 0.4988, 0.3362, 0.5835], ["N", 0.665, 0.6667, 0.5828], ["N", 0.8294, 0.9999, 0.5845], ["N", 0.6671, 0.1713, 0.5829], ["N", 0.8333, 0.5025, 0.583], ["N", 0.9982, 0.835, 0.5826], ["N", 0.9997, 0.3361, 0.5832], ["Ga", 0.1656, 0.666, 0.5418], ["Ga", 0.3327, 0.9998, 0.5417], ["Ga", 0.1666, 0.167, 0.5414], ["Ga", 0.3333, 0.5004, 0.5416], ["Ga", 0.4996, 0.833, 0.5413], ["Ga", 0.5003, 0.3341, 0.5417], ["Ga", 0.6664, 0.6667, 0.5415], ["Ga", 0.8325, 0.0, 0.5421], ["Ga", 0.6671, 0.1678, 0.5415], ["Ga", 0.8339, 0.5003, 0.5417], ["Ga", 0.9999, 0.8335, 0.5413], ["Ga", 0.0001, 0.3341, 0.5418], ["N", 0.0, 0.5, 0.5278], ["N", 0.1667, 0.8333, 0.5278], ["N", 0.0, 0.0, 0.5278], ["N", 0.1667, 0.3333, 0.5278], ["N", 0.3333, 0.6667, 0.5278], ["N", 0.3333, 0.1667, 0.5278], ["N", 0.5, 0.5, 0.5278], ["N", 0.6667, 0.8333, 0.5278], ["N", 0.5, 0.0, 0.5278], ["N", 0.6667, 0.3333, 0.5278], ["N", 0.8333, 0.6667, 0.5278], ["N", 0.8333, 0.1667, 0.5278], ["Ga", 0.0, 0.5, 0.4862], ["Ga", 0.1667, 0.8333, 0.4862], ["Ga", 0.0, 0.0, 0.4862], ["Ga", 0.1667, 0.3333, 0.4862], ["Ga", 0.3333, 0.6667, 0.4862], ["Ga", 0.3333, 0.1667, 0.4862], ["Ga", 0.5, 0.5, 0.4862], ["Ga", 0.6667, 0.8333, 0.4862], ["Ga", 0.5, 0.0, 0.4862], ["Ga", 0.6667, 0.3333, 0.4862], ["Ga", 0.8333, 0.6667, 0.4862], ["Ga", 0.8333, 0.1667, 0.4862], ["N", 0.1667, 0.6667, 0.4726], ["N", 0.3333, 1.0, 0.4726], ["N", 0.1667, 0.1667, 0.4726], ["N", 0.3333, 0.5, 0.4726], ["N", 0.5, 0.8333, 0.4726], ["N", 0.5, 0.3333, 0.4726], ["N", 0.6667, 0.6667, 0.4726], ["N", 0.8333, 1.0, 0.4726], ["N", 0.6667, 0.1667, 0.4726], ["N", 0.8333, 0.5, 0.4726], ["N", 0.0, 0.8333, 0.4726], ["N", 1.0, 0.3333, 0.4726], ["Ga", 0.1667, 0.6667, 0.431], ["Ga", 0.3333, 1.0, 0.431], ["Ga", 0.1667, 0.1667, 0.431], ["Ga", 0.3333, 0.5, 0.431], ["Ga", 0.5, 0.8333, 0.431], ["Ga", 0.5, 0.3333, 0.431], ["Ga", 0.6667, 0.6667, 0.431], ["Ga", 0.8333, 1.0, 0.431], ["Ga", 0.6667, 0.1667, 0.431], ["Ga", 0.8333, 0.5, 0.431], ["Ga", 0.0, 0.8333, 0.431], ["Ga", 1.0, 0.3333, 0.431], ["N", 0.0, 0.5, 0.4174], ["N", 0.1667, 0.8333, 0.4174], ["N", 0.0, 0.0, 0.4174], ["N", 0.1667, 0.3333, 0.4174], ["N", 0.3333, 0.6667, 0.4174], ["N", 0.3333, 0.1667, 0.4174], ["N", 0.5, 0.5, 0.4174], ["N", 0.6667, 0.8333, 0.4174], ["N", 0.5, 0.0, 0.4174], ["N", 0.6667, 0.3333, 0.4174], ["N", 0.8333, 0.6667, 0.4174], ["N", 0.8333, 0.1667, 0.4174], ["Ga", 0.0, 0.5, 0.3757], ["Ga", 0.1667, 0.8333, 0.3757], ["Ga", 0.0, 0.0, 0.3757], ["Ga", 0.1667, 0.3333, 0.3757], ["Ga", 0.3333, 0.6667, 0.3757], ["Ga", 0.3333, 0.1667, 0.3757], ["Ga", 0.5, 0.5, 0.3757], ["Ga", 0.6667, 0.8333, 0.3757], ["Ga", 0.5, 0.0, 0.3757], ["Ga", 0.6667, 0.3333, 0.3757], ["Ga", 0.8333, 0.6667, 0.3757], ["Ga", 0.8333, 0.1667, 0.3757], ["N", 0.1667, 0.6667, 0.3621], ["N", 0.3333, 1.0, 0.3621], ["N", 0.1667, 0.1667, 0.3621], ["N", 0.3333, 0.5, 0.3621], ["N", 0.5, 0.8333, 0.3621], ["N", 0.5, 0.3333, 0.3621], ["N", 0.6667, 0.6667, 0.3621], ["N", 0.8333, 1.0, 0.3621], ["N", 0.6667, 0.1667, 0.3621], ["N", 0.8333, 0.5, 0.3621], ["N", 0.0, 0.8333, 0.3621], ["N", 1.0, 0.3333, 0.3621], ["H", 0.3333, 1.0, 0.3404], ["H", 0.1667, 0.1667, 0.3404], ["H", 0.3333, 0.5, 0.3404], ["H", 0.5, 0.8333, 0.3404], ["H", 0.6667, 0.6667, 0.3404], ["H", 0.6667, 0.1667, 0.3404], ["H", 0.8333, 0.5, 0.3404], ["H", 0.0, 0.8333, 0.3404], ["H", 1.0, 0.3333, 0.3404], ["Ga", 0.0057, 0.4987, 0.9993], ["Ga", 0.169, 0.8299, 0.001], ["Ga", 0.0045, 0.9998, 0.0002], ["Ga", 0.17, 0.3334, 0.9996], ["Ga", 0.3374, 0.6661, 0.9976], ["Ga", 0.334, 0.1639, 0.0006], ["Ga", 0.501, 0.4983, 0.9994], ["Ga", 0.6678, 0.8334, 0.0008], ["Ga", 0.4993, 0.9993, 0.0012], ["Ga", 0.6706, 0.3332, 0.9992], ["Ga", 0.8344, 0.6654, 0.0008], ["Ga", 0.8332, 0.1646, 0.0003], ["N", 0.1697, 0.6637, 0.0134], ["N", 0.3337, 0.9995, 0.0144], ["N", 0.1683, 0.1663, 0.0137], ["N", 0.3368, 0.4989, 0.0134], ["N", 0.5016, 0.8324, 0.0137], ["N", 0.503, 0.3318, 0.0128], ["N", 0.6661, 0.6649, 0.0134], ["N", 0.8374, 0.9999, 0.0136], ["N", 0.668, 0.1679, 0.014], ["N", 0.8381, 0.5002, 0.013], ["N", 0.0007, 0.8313, 0.0139], ["N", 0.0021, 0.3305, 0.0133], ["Ga", 0.1674, 0.6659, 0.0548], ["Ga", 0.3335, 0.0001, 0.0555], ["Ga", 0.1667, 0.167, 0.0551], ["Ga", 0.334, 0.5003, 0.0547], ["Ga", 0.4995, 0.8325, 0.055], ["Ga", 0.5006, 0.3332, 0.0548], ["Ga", 0.666, 0.6662, 0.0551], ["Ga", 0.8342, 0.0003, 0.0551], ["Ga", 0.6668, 0.1672, 0.0552], ["Ga", 0.8344, 0.4999, 0.0548], ["Ga", 0.0001, 0.8332, 0.0552], ["Ga", 0.0005, 0.333, 0.0549], ["N", 0.0, 0.5, 0.0688], ["N", 0.1667, 0.8333, 0.0688], ["N", 0.0, 0.0, 0.0688], ["N", 0.1667, 0.3333, 0.0688], ["N", 0.3333, 0.6667, 0.0688], ["N", 0.3333, 0.1667, 0.0688], ["N", 0.5, 0.5, 0.0688], ["N", 0.6667, 0.8333, 0.0688], ["N", 0.5, 0.0, 0.0688], ["N", 0.6667, 0.3333, 0.0688], ["N", 0.8333, 0.6667, 0.0688], ["N", 0.8333, 0.1667, 0.0688], ["Ga", 0.0, 0.5, 0.1105], ["Ga", 0.1667, 0.8333, 0.1105], ["Ga", 0.0, 0.0, 0.1105], ["Ga", 0.1667, 0.3333, 0.1105], ["Ga", 0.3333, 0.6667, 0.1105], ["Ga", 0.3333, 0.1667, 0.1105], ["Ga", 0.5, 0.5, 0.1105], ["Ga", 0.6667, 0.8333, 0.1105], ["Ga", 0.5, 0.0, 0.1105], ["Ga", 0.6667, 0.3333, 0.1105], ["Ga", 0.8333, 0.6667, 0.1105], ["Ga", 0.8333, 0.1667, 0.1105], ["N", 0.1667, 0.6667, 0.1241], ["N", 0.3333, 1.0, 0.1241], ["N", 0.1667, 0.1667, 0.1241], ["N", 0.3333, 0.5, 0.1241], ["N", 0.5, 0.8333, 0.1241], ["N", 0.5, 0.3333, 0.1241], ["N", 0.6667, 0.6667, 0.1241], ["N", 0.8333, 1.0, 0.1241], ["N", 0.6667, 0.1667, 0.1241], ["N", 0.8333, 0.5, 0.1241], ["N", 0.0, 0.8333, 0.1241], ["N", 1.0, 0.3333, 0.1241], ["Ga", 0.1667, 0.6667, 0.1657], ["Ga", 0.3333, 1.0, 0.1657], ["Ga", 0.1667, 0.1667, 0.1657], ["Ga", 0.3333, 0.5, 0.1657], ["Ga", 0.5, 0.8333, 0.1657], ["Ga", 0.5, 0.3333, 0.1657], ["Ga", 0.6667, 0.6667, 0.1657], ["Ga", 0.8333, 1.0, 0.1657], ["Ga", 0.6667, 0.1667, 0.1657], ["Ga", 0.8333, 0.5, 0.1657], ["Ga", 0.0, 0.8333, 0.1657], ["Ga", 1.0, 0.3333, 0.1657], ["N", 0.0, 0.5, 0.1793], ["N", 0.1667, 0.8333, 0.1793], ["N", 0.0, 0.0, 0.1793], ["N", 0.1667, 0.3333, 0.1793], ["N", 0.3333, 0.6667, 0.1793], ["N", 0.3333, 0.1667, 0.1793], ["N", 0.5, 0.5, 0.1793], ["N", 0.6667, 0.8333, 0.1793], ["N", 0.5, 0.0, 0.1793], ["N", 0.6667, 0.3333, 0.1793], ["N", 0.8333, 0.6667, 0.1793], ["N", 0.8333, 0.1667, 0.1793], ["Ga", 0.0, 0.5, 0.2209], ["Ga", 0.1667, 0.8333, 0.2209], ["Ga", 0.0, 0.0, 0.2209], ["Ga", 0.1667, 0.3333, 0.2209], ["Ga", 0.3333, 0.6667, 0.2209], ["Ga", 0.3333, 0.1667, 0.2209], ["Ga", 0.5, 0.5, 0.2209], ["Ga", 0.6667, 0.8333, 0.2209], ["Ga", 0.5, 0.0, 0.2209], ["Ga", 0.6667, 0.3333, 0.2209], ["Ga", 0.8333, 0.6667, 0.2209], ["Ga", 0.8333, 0.1667, 0.2209], ["N", 0.1667, 0.6667, 0.2345], ["N", 0.3333, 1.0, 0.2345], ["N", 0.1667, 0.1667, 0.2345], ["N", 0.3333, 0.5, 0.2345], ["N", 0.5, 0.8333, 0.2345], ["N", 0.5, 0.3333, 0.2345], ["N", 0.6667, 0.6667, 0.2345], ["N", 0.8333, 1.0, 0.2345], ["N", 0.6667, 0.1667, 0.2345], ["N", 0.8333, 0.5, 0.2345], ["N", 0.0, 0.8333, 0.2345], ["N", 1.0, 0.3333, 0.2345], ["H", 0.3333, 1.0, 0.2562], ["H", 0.1667, 0.1667, 0.2562], ["H", 0.3333, 0.5, 0.2562], ["H", 0.5, 0.8333, 0.2562], ["H", 0.6667, 0.6667, 0.2562], ["H", 0.6667, 0.1667, 0.2562], ["H", 0.8333, 0.5, 0.2562], ["H", 0.0, 0.8333, 0.2562], ["H", 1.0, 0.3333, 0.2562], ["Hf", 0.4886, 0.3115, 0.8171], ["In", 0.3504, 0.8467, 0.8832], ["O", 0.5307, 0.6669, 0.8534], ["O", 0.0623, 0.729, 0.691], ["O", 0.8189, 0.6843, 0.6878], ["O", 0.1861, 0.4216, 0.8418], ["O", 0.4881, 0.0628, 0.8608], ["O", 0.5225, 0.6694, 0.7405], ["O", 0.1954, 0.3426, 0.9604], ["O", 0.3599, 0.6554, 0.7897], ["O", 0.7016, 0.3618, 0.9596], ["Hf", 0.3569, 0.5951, 0.8281], ["O", 0.6545, 0.4428, 0.838], ["In", 0.9786, 0.3948, 0.8338], ["O", 0.2805, 0.5772, 0.6892], ["O", 0.6951, 0.8602, 0.9614], ["In", 0.5849, 0.5578, 0.7667], ["O", 0.8269, 0.1836, 0.6363], ["O", 0.1697, 0.0017, 0.682], ["O", 0.0103, 0.4708, 0.9601], ["O", 0.2443, 0.1641, 0.9059], ["O", 0.0142, 0.9837, 0.9603], ["Hf", 0.7087, 0.7628, 0.7115], ["O", 0.5051, 0.5227, 0.6362], ["O", 0.9884, 0.322, 0.9082], ["In", 0.9613, 0.3908, 0.7678], ["O", 0.5094, 0.348, 0.7734], ["Hf", 0.6787, 0.5034, 0.9335], ["In", 0.9715, 0.9617, 0.8348], ["O", 0.3123, 0.1576, 0.9609], ["In", 0.1077, 0.3903, 0.7089], ["In", 0.3367, 0.9971, 0.6542], ["Hf", 0.6489, 0.0969, 0.8313], ["O", 0.8565, 0.2464, 0.8006], ["O", 0.4143, 0.092, 0.7285], ["In", 0.5863, 0.2219, 0.7571], ["O", 0.3276, 0.8276, 0.7414], ["O", 0.0058, 0.8311, 0.9151], ["Hf", 0.1185, 0.7228, 0.829], ["In", 0.1958, 0.5204, 0.9343], ["O", 0.1545, 0.5031, 0.7462], ["O", 0.3511, 0.6605, 0.9598], ["O", 0.5614, 0.5851, 0.6871], ["O", 0.9679, 0.4465, 0.6933], ["O", 0.8072, 0.9642, 0.9108], ["O", 0.8043, 0.4105, 0.7477], ["Hf", 0.6564, 0.8073, 0.8834], ["O", 0.7542, 0.6914, 0.7942], ["O", 0.5568, 0.1829, 0.8053], ["O", 0.638, 0.9601, 0.8054], ["O", 0.1153, 0.9959, 0.7425], ["In", 0.7942, 0.0493, 0.7744], ["O", 0.9679, 0.224, 0.7424], ["Hf", 0.8797, 0.5731, 0.7187], ["O", 0.3295, 0.1681, 0.6364], ["In", 0.9999, 0.0713, 0.7229], ["In", 0.9525, 0.843, 0.7713], ["O", 0.6815, 0.3692, 0.636], ["O", 0.9833, 0.4899, 0.6379], ["O", 0.3192, 0.667, 0.6356], ["In", 0.528, 0.9923, 0.7136], ["O", 0.8344, 0.6827, 0.6354], ["O", 0.5204, 0.3403, 0.9105], ["O", 0.8133, 0.2485, 0.8562], ["Hf", 0.6319, 0.9823, 0.9391], ["O", 0.807, 0.1595, 0.9613], ["O", 0.1481, 0.8229, 0.6367], ["O", 0.8113, 0.7893, 0.8564], ["O", 0.1767, 0.6612, 0.9056], ["O", 0.1705, 0.3195, 0.6349], ["O", 0.6888, 0.145, 0.6849], ["O", 0.8081, 0.6662, 0.9613], ["O", 0.3526, 0.2377, 0.8513], ["O", 0.8444, 0.5015, 0.9133], ["O", 0.0591, 0.5506, 0.8026], ["O", 0.7255, 0.4264, 0.688], ["Hf", 0.1648, 0.1693, 0.6564], ["O", 0.6543, 0.0808, 0.7487], ["Hf", 0.8473, 0.33, 0.9363], ["O", 0.1355, 0.2327, 0.6944], ["O", 0.3414, 0.9947, 0.9105], ["Hf", 0.0138, 0.6708, 0.8936], ["Hf", 0.8105, 0.332, 0.664], ["O", 0.2962, 0.4355, 0.9064], ["Hf", 0.858, 0.1449, 0.8859], ["O", 0.5081, 0.0072, 0.6343], ["Hf", 0.1859, 0.9771, 0.9375], ["Hf", 0.4192, 0.1677, 0.8865], ["Hf", 0.847, 0.8396, 0.9382], ["Hf", 0.213, 0.9064, 0.7217], ["O", 0.8132, 0.9045, 0.7441], ["O", 0.6285, 0.8117, 0.6362], ["O", 0.7379, 0.6211, 0.736], ["In", 0.2086, 0.2928, 0.8733], ["O", 0.5794, 0.8359, 0.6909], ["O", 0.344, 0.8873, 0.6878], ["O", 0.0531, 0.8455, 0.8121], ["O", 0.9435, 0.0083, 0.7946], ["O", 0.477, 0.5015, 0.8112], ["O", 0.0134, 0.125, 0.8632], ["In", 0.6761, 0.9968, 0.6561], ["Hf", 0.343, 0.6663, 0.7495], ["Hf", 0.6761, 0.6282, 0.8318], ["O", 0.7062, 0.9818, 0.8612], ["O", 0.8857, 0.9307, 0.6885], ["Hf", 0.9821, 0.8348, 0.665], ["O", 0.0146, 0.0004, 0.6358], ["O", 0.5045, 0.0006, 0.9626], ["In", 0.1519, 0.6404, 0.6639], ["O", 0.0235, 0.7304, 0.7446], ["O", 0.9755, 0.5734, 0.8546], ["O", 0.3069, 0.7365, 0.8429], ["O", 0.1498, 0.8301, 0.8662], ["O", 0.517, 0.8412, 0.905], ["Hf", 0.3374, 0.3277, 0.9372], ["O", 0.7078, 0.152, 0.9119], ["Hf", 0.6735, 0.5314, 0.6597], ["O", 0.5088, 0.4704, 0.9594], ["O", 0.6969, 0.6785, 0.9112], ["O", 0.1763, 0.8399, 0.9627], ["Hf", 0.4589, 0.6568, 0.6634]]}, "definitions": "The barrier for holes is the channel's valence edge less the insulator's, and that for electrons is the insulator's conduction edge less the channel's. By our own rule, the glass's valence edge passes over one filled level for every 20 anions, which in oxides usually puts it 0.2 to 0.7 eV under the highest, and with nitrogen can put it further. Its conduction edge passes over up to as many empty levels that are spread over fewer than ten atoms.", "run_times": ["r²SCAN and HSE06 on the channel's crystal (4 atoms): 11 s on 16 vCPUs (Intel Xeon).", "melt, quench and vibrations of the glass with PET-MAD, 6 runs (112 atoms): 2,584 to 2,791 s each on 4 vCPUs (AMD EPYC).", "r²SCAN relaxation of the glass in the DFT code, 6 runs (112 atoms): 167 to 700 s each on 16 vCPUs (AMD EPYC, Intel Xeon).", "levels of the glass in the DFT code, once with HSE06 and twice with dielectric-dependent PBE0, 6 runs (112 atoms): 450 to 1,529 s each on 16 vCPUs (AMD EPYC, Intel Xeon).", "melt and quench of the insulator on the channel with PET-MAD, 10 runs (289 atoms): 1,166 to 2,206 s each on 16 vCPUs (AMD EPYC).", "r²SCAN relaxation of the stack in the DFT code, 10 runs (379 atoms): 403 to 1,829 s each on 16 vCPUs (AMD EPYC, Intel Xeon)."]}